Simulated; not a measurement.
{"formula": "ScCu2Si", "space_group": "Cmcm", "property": "relaxed structure and formation energy", "method": {"name": "r²SCAN", "program": "dft", "known_error": "On alloys and other crystals with few anions or none in our tests, it missed measured formation enthalpies by 0.05 eV per atom and volumes by 1.5% on average. Its competing phases and elements may have used any of our builds. Put on one zero, their energies agreed within 0.13 meV per atom in nine of ten, but about one magnetic run in fifty ended in another state."}, "notes": ["A learned potential took the relaxation's first steps, and DFT finished it. No distortion of lower symmetry was looked for, except any that an order of spins or orbitals brings, so the crystal may be unstable against one.", "The hull is built from a list of measured and predicted phases of these elements, in the same method. Most of those were relaxed by a learned potential and then loosely by DFT, which in a few left the potential's cell as it was.", "In our tests the cohesive energies of 22 transition metals missed by 0.4 eV per atom on average, and a compound carries its elements' errors in proportion.", "The states at the Fermi level are averaged over about 0.1 eV.", "The formation energy is relative to hcp Sc (ferromagnetic in r²SCAN, unlike the real metal; the moments lower that metal by about 40 meV per Sc atom), fcc Cu and diamond Si.", "Our list of phases has no other structure of this formula, so none was compared."], "values": {"formation_energy_eV_per_atom": -0.467, "energy_above_hull_meV_per_atom": 55, "cohesive_energy_eV_per_atom": 4.59, "band_gap_eV": 0.0, "states_at_fermi_level_per_eV_per_atom": 0.39, "unenhanced_sommerfeld_coefficient_mJ_per_K2_per_mol_of_atoms": 0.92, "density_g_per_cm3": 5.74, "volume_Å3_per_atom": 14.48, "magnetic_order": "none", "dimensions_of_bonding": 3, "is_polar": false, "nearest_neighbours_Å": {"Cu–Si": 2.41, "Sc–Si": 2.72}, "neighbours": {"Sc": "3 Si (1 at 2.72 and 2 at 2.79 Å), 10 Cu (4 at 2.79, 4 at 3.02 and 2 at 3.03 Å) and 2 Sc at 3.47 Å [2 more Si at 3.43 Å]", "Cu": "3 Si (2 at 2.41 and 1 at 2.42 Å), 2 Cu at 2.47 and 2.62 Å and 5 Sc (2 at 2.79, 2 at 3.02 and 1 at 3.03 Å) [2 more Cu at 3.01 Å]", "Si": "6 Cu (4 at 2.41 and 2 at 2.42 Å) and 3 Sc (1 at 2.72 and 2 at 2.79 Å)"}, "shortest_distances_of_other_pairs_Å": {"Si–Si": 3.78}, "lowest_mixture_of_other_formulas": [{"formula": "ScCuSi", "space_group": "P-62m", "share_of_atoms": 0.75, "formation_energy_eV_per_atom": -0.696, "structure_is_from": "the Materials Project"}, {"formula": "Cu", "share_of_atoms": 0.25}], "energy_above_that_mixture_meV_per_atom": 55}, "structure": {"cell": {"a": 3.861, "b": 9.459, "c": 6.344}, "sites": [["Sc", "4c", 0, 0.0746, 0.25], ["Cu", "8f", 0, 0.3666, 0.0551], ["Si", "4c", 0, 0.7874, 0.25]], "relaxed_in": "r²SCAN", "before_relaxation": {"source": "a calculated one from the Alexandria database", "space_group": "Cmcm", "cell": {"a": 3.881, "b": 9.505, "c": 6.435}, "sites": [["Sc", "4c", 0, 0.0738, 0.25], ["Cu", "8f", 0, 0.3666, 0.0547], ["Si", "4c", 0, 0.7863, 0.25]]}}, "notes_on_the_results": {"notes": ["The relaxed crystal is itself among the listed phases, one from Alexandria.", "No lower state came from starting with parallel or opposed spins."]}, "run_times": {"relaxation_and_ground_state": ["The learned potential PET-MAD, first guess at the structure, which DFT may not use (8 atoms): 14 s on 4 vCPUs (AMD EPYC).", "r²SCAN single point, 8 runs (8 atoms): from 8 s (72 k-points, spin-polarised) to 20 s (300 k-points, spin-polarised, light settings) on 4 vCPUs (AMD EPYC), summing to 1.8 min.", "r²SCAN single point, 4 runs (16 atoms, spin-polarised, light settings): from 11 s (150 k-points) to 16 s (144 k-points) on 16 vCPUs (AMD EPYC), summing to 55 s.", "r²SCAN relaxation, 2 runs (8 atoms): 8 s (320 k-points, 5 steps) and 14 s (800 k-points, 4 steps) on 16 vCPUs (AMD EPYC).", "r²SCAN single point with band energies (8 atoms, 360 k-points, bands at 330 k-points): 10 s on 16 vCPUs (AMD EPYC).", "Together these used 31 vCPU-minutes."]}}